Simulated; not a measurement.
{"formula": "Ca2ScPt2", "space_group": "C2/c", "property": "relaxed structure and formation energy", "method": {"name": "r²SCAN", "program": "our DFT code", "known_error": "On alloys and other crystals with few anions or none in our tests, it missed measured formation enthalpies by 0.05 eV per atom and volumes by 1.5% on average. Its competing phases and elements may have used any of our builds. Put on one zero, their energies agreed within 0.13 meV per atom in nine of ten, but about one magnetic run in fifty ended in another state."}, "notes": ["The values with spin–orbit coupling rest on a further run, with no atom moved. All the others leave it out. In our tests on six compounds, our DFT code and VASP differed by 0.01 eV per atom on average in the coupling's effect on the formation energy.", "The hull is built from a list of measured and predicted phases of these elements, in the same method. Most of those were relaxed by a learned potential and then loosely by DFT, which in a few left the potential's cell as it was.", "In our tests the cohesive energies of 22 transition metals missed by 0.4 eV per atom on average, and a compound carries its elements' errors in proportion.", "The states at the Fermi level are averaged over about 0.1 eV.", "The formation energy is relative to fcc Ca, hcp Sc (ferromagnetic in r²SCAN, unlike the real metal; the moments lower that metal by about 40 meV per Sc atom) and fcc Pt.", "Our list of phases has no other structure of this formula, so none was compared."], "values": {"formation_energy_eV_per_atom": -0.963, "energy_above_hull_meV_per_atom": 55, "cohesive_energy_eV_per_atom": 4.87, "band_gap_eV": 0.0, "states_at_fermi_level_per_eV_per_atom": 0.55, "unenhanced_sommerfeld_coefficient_mJ_per_K2_per_mol_of_atoms": 1.3, "density_g_per_cm3": 7.09, "volume_Å3_per_atom": 24.12, "magnetic_order": "none", "formation_energy_with_spin_orbit_eV_per_atom": -0.932, "band_gap_with_spin_orbit_eV": 0.0, "states_at_fermi_level_with_spin_orbit_per_eV_per_atom": 0.54, "dimensions_of_bonding": 3, "is_polar": false, "nearest_neighbours_Å": {"Sc–Pt": 2.61, "Ca–Pt": 3.02}, "neighbours": {"Ca": "6 Pt at 3.02 to 3.52 Å, 4 Sc at 3.36 to 3.84 Å and 7 Ca at 3.69 to 3.99 Å", "Sc": "4 Pt (2 at 2.61 and 2 at 2.67 Å), 8 Ca at 3.36 to 3.84 Å and 2 Sc at 3.81 Å", "Pt": "2 Sc at 2.61 and 2.67 Å, 1 Pt at 2.67 Å and 6 Ca at 3.02 to 3.52 Å"}, "lowest_mixture_of_other_formulas": [{"formula": "Ca2Sc3Pt4", "space_group": "P2_1/c", "share_of_atoms": 0.6, "formation_energy_eV_per_atom": -1.153, "structure_is_from": "Alexandria"}, {"formula": "Ca7Pt3", "space_group": "Pnma", "share_of_atoms": 0.267, "formation_energy_eV_per_atom": -0.769, "structure_is_by_analogy": true}, {"formula": "Ca3Pt2", "space_group": "R-3", "share_of_atoms": 0.133, "formation_energy_eV_per_atom": -0.911, "structure_is_from": "the Materials Project"}], "energy_above_that_mixture_meV_per_atom": 55}, "structure": {"cell": {"a": 11.142, "b": 5.986, "c": 7.392, "beta": 101.86}, "sites": [["Ca", "8f", 0.1509, 0.1249, 0.1446], ["Sc", "4e", 0, 0.5765, 0.25], ["Pt", "8f", 0.1444, 0.3513, 0.5086]], "relaxed_in": "r²SCAN", "before_relaxation": {"source": "a calculated one from the Alexandria database", "space_group": "C2/c", "cell": {"a": 11.163, "b": 5.977, "c": 7.479, "beta": 102.07}, "sites": [["Ca", "8f", 0.1503, 0.1265, 0.1447], ["Sc", "4e", 0, 0.5822, 0.25], ["Pt", "8f", 0.1428, 0.3505, 0.5075]]}}, "notes_on_the_results": {"notes": ["DFT reaches this structure both by itself and after a learned potential has taken the relaxation's first steps. No distortion of lower symmetry was looked for, except any that an order of spins or orbitals brings, so the crystal may be unstable against one.", "No lower state came from starting with parallel or opposed spins."]}, "run_times": {"relaxation_and_ground_state": ["The learned potential PET-MAD, first guess at the structure, which DFT may not use (10 atoms): 11 s on 4 vCPUs (AMD EPYC).", "Our DFT code, r²SCAN single point, 5 runs (10 atoms): from 14 s (144 k-points, light settings) to 24 s (48 k-points, spin-polarised) on 4 vCPUs (AMD EPYC), summing to 85 s.", "Our DFT code, r²SCAN single point, 9 runs: from 11 s (10 atoms, 144 k-points, spin-polarised, light settings) to 44 s (20 atoms, 72 k-points, spin-polarised, light settings) on 16 vCPUs (AMD EPYC), summing to 3.4 min.", "Our DFT code, r²SCAN relaxation, 3 runs (10 atoms): from 10 s (72 k-points, 4 steps) to 31 s (192 k-points, 11 steps) on 16 vCPUs (AMD EPYC), summing to 56 s.", "Our DFT code, r²SCAN single point with band energies (10 atoms, 240 k-points, bands at 283 k-points): 20 s on 16 vCPUs (AMD EPYC).", "Our DFT code, r²SCAN single point with density of states (10 atoms, 75 k-points, 600-point k-mesh for the density of states): 11 s on 16 vCPUs (AMD EPYC).", "Our DFT code, r²SCAN+SOC single point with density of states (10 atoms, 75 k-points, 600-point k-mesh for the density of states): 64 s on 16 vCPUs (AMD EPYC).", "Together these used 1.7 vCPU-hours."]}}